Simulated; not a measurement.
{"formula": "CdGa2Te4", "space_group": "I-4", "property": "surface energy and band edges", "of": {"face": "(1 0 3)", "terminations": ["Te, with Cd at 0.54 Å beneath it as cut", "Ga, with Te at 0.19 Å beneath it as cut"]}, "method": {"name": "r²SCAN+rVV10 on a slab", "program": "dft"}, "notes": ["The cut breaks 4.4 Ga–Te (2.63 to 2.64 Å) and 1.5 Cd–Te (2.82 Å) bonds per nm², for the two new faces together.", "The slab's two sides differ, so its energy and stress are their means, and any pair of numbers is in the order of the terminations.", "The slab is bare and stoichiometric. A learned potential (PET-OMat) chose its cut.", "The values leave out spin–orbit coupling.", "The remaining notes are on the crystal's structure and ground state.", "The gap in r²SCAN+rVV10 is typically 20 to 30% too narrow, by our tests.", "With spin–orbit coupling a gap in r²SCAN+rVV10 is usually too narrow, so it needn't be nearer the real one than the gap without."], "caution": "Some of these results are doubtful; see the notes after them.", "values": {"mean_surface_energy_J_per_m2": null, "ionisation_energy_eV": null, "electron_affinity_eV": null}, "structure": {"cell": {"a": 6.166, "c": 11.767}, "sites": [["Cd", "2a", 0, 0, 0], ["Ga", "2b", 0, 0, 0.5], ["Ga", "2c", 0, 0.5, 0.25], ["Te", "8g", 0.2238, 0.2481, 0.6386]], "relaxed_in": "r²SCAN+rVV10", "starting_structure": "a measured one from the Crystallography Open Database", "slab": {"atoms": 42, "thickness_A": 19.9, "surface_cell": {"a": 6.17, "b": 11.39, "gamma": 105.7}}}, "ground_state": {"method": "r²SCAN+rVV10", "program": "dft", "energy_above_hull_meV_per_atom": 0, "magnetic_order": "none"}, "notes_on_the_results": {"notes": ["As cut, the slab has an electric field inside, from a polar cut or from charge that passes between its sides, and it wasn't relaxed. Another termination of this face needn't have one. Such a field tilts a slab's levels, and makes its energy depend on its thickness. So its figures are unreliable, and none is given as a value."], "on_the_method": {"known_error": "None applies, since it gives no value."}}, "run_times": {"this_property": ["The learned potential PET-OMat, first guess at the structure, which DFT may not use (7 atoms): 7 s on 4 vCPUs (AMD EPYC).", "The learned potential PET-OMat, screening and relaxations of candidate slabs, 4 runs (at most 128 atoms): from 66 s (1 face) to 4.0 min (13 faces) on 16 vCPUs, summing to 8.0 min.", "r²SCAN+rVV10 single point, 26 runs: from 11 s (14 atoms, 40 k-points) to 3.1 min (56 atoms, 45 k-points, cell with vacuum) on 16 vCPUs (AMD EPYC), summing to 31 min.", "r²SCAN+rVV10 single point, 4 runs: from 10 s (7 atoms, 54 k-points) to 23 s (14 atoms, 45 k-points) on 4 vCPUs (AMD EPYC), summing to 62 s.", "r²SCAN+rVV10 single point, 2 runs (7 atoms): 40 s (64 k-points) and 2.1 min (960 k-points) on 4 vCPUs.", "r²SCAN+rVV10 relaxation in a fixed cell, 4 runs (cell with vacuum): from 81 s (56 atoms, 4 k-points, 9 steps) to 3.3 min (84 atoms, 4 k-points, 9 steps) on 16 vCPUs (AMD EPYC), summing to 8.4 min.", "r²SCAN+rVV10 single point with band energies, 2 runs (cell with vacuum): 3.6 min (56 atoms, 15 k-points, bands at 17 k-points) and 5.5 min (84 atoms, 6 k-points, bands at 14 k-points) on 16 vCPUs (AMD EPYC).", "r²SCAN+rVV10 single point with band energies, 2 runs (7 atoms, bands at 1 k-point): 6 s (32 k-points) and 8 s (4×4×4 k-mesh) on 4 vCPUs (AMD EPYC).", "HSE06 single point with band energies (7 atoms, 4×4×4 k-mesh, bands at 1 k-point): 20 s on 16 vCPUs (AMD EPYC 9R45).", "HSE06 single point, 2 runs (cell with vacuum): 3.7 min (56 atoms, 4 k-points) and 4.5 min (42 atoms, 6 k-points) on 16 vCPUs (AMD EPYC).", "Together these used 18 vCPU-hours.", "These runs were for 8 cuts of its faces together."]}}